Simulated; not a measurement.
{"formula": "CaRu3B2", "space_group": "P6/mmm", "property": "relaxed structure and formation energy", "method": {"name": "r²SCAN", "program": "dft", "known_error": "On alloys and other crystals with few anions or none in our tests, it missed measured formation enthalpies by 0.05 eV per atom and volumes by 1.5% on average. Its competing phases and elements may have used any of our builds. Put on one zero, their energies agreed within 0.13 meV per atom in nine of ten, but about one magnetic run in fifty ended in another state."}, "notes": ["A learned potential took the relaxation's first steps, and DFT finished it. No distortion of lower symmetry was looked for, except any that an order of spins or orbitals brings, so the crystal may be unstable against one.", "The hull is built from a list of measured and predicted phases of these elements, in the same method. Most of those were relaxed by a learned potential and then loosely by DFT, which in a few left the potential's cell as it was.", "In our tests the cohesive energies of 22 transition metals missed by 0.4 eV per atom on average, and a compound carries its elements' errors in proportion.", "The states at the Fermi level are averaged over about 0.1 eV.", "The formation energy is relative to fcc Ca, hcp Ru and α-rhombohedral B.", "Our list of phases has no other structure of this formula, so none was compared.", "The calculation leaves out spin–orbit coupling, which is strong on Ru, and can change or remove the moments, and with them the order and any gap."], "caution": "Some of these results are doubtful; see the notes after them.", "values": {"formation_energy_eV_per_atom": -0.292, "energy_above_hull_meV_per_atom": 59, "cohesive_energy_eV_per_atom": 5.85, "band_gap_eV": 0.0, "states_at_fermi_level_per_eV_per_atom": 0.66, "unenhanced_sommerfeld_coefficient_mJ_per_K2_per_mol_of_atoms": 1.56, "density_g_per_cm3": 7.66, "volume_Å3_per_atom": 13.18, "magnetic_order": "ferromagnetic", "kind_of_order_is_decided_in_this_method": false, "net_moment_μB_per_formula_unit": 1.68, "dimensions_of_bonding": 3, "is_polar": false, "nearest_neighbours_Å": {"Ru–B": 2.18, "Ca–Ca": 2.93}, "neighbours": {"Ca": "2 Ca at 2.93 Å, 12 Ru at 3.15 Å and 6 B at 3.22 Å", "Ru": "4 B at 2.18 Å, 6 Ru (4 at 2.79 and 2 at 2.93 Å) and 4 Ca at 3.15 Å", "B": "6 Ru at 2.18 Å and 3 Ca at 3.22 Å"}, "lowest_mixture_of_other_formulas": [{"formula": "CaRu2B2", "space_group": "I4/mmm", "share_of_atoms": 0.833, "formation_energy_eV_per_atom": -0.421, "structure_is_from": "Alexandria"}, {"formula": "Ru", "share_of_atoms": 0.167}], "energy_above_that_mixture_meV_per_atom": 59}, "structure": {"cell": {"a": 5.583, "c": 2.929}, "sites": [["Ca", "1a", 0, 0, 0], ["Ru", "3g", 0.5, 0, 0.5], ["B", "2c", "1/3", "2/3", 0]], "relaxed_in": "r²SCAN", "before_relaxation": {"source": "a calculated one, made by putting other elements into a structure from the Materials Project or the Crystallography Open Database and relaxing it with the learned potential PET-OMat", "space_group": "P6/mmm", "cell": {"a": 5.569, "c": 2.965}, "sites": [["Ca", "1a", 0, 0, 0], ["Ru", "3g", 0.5, 0, 0.5], ["B", "2c", "1/3", "2/3", 0]]}}, "notes_on_the_results": {"notes": ["Another state ties with parallel spins, which are shown by convention.", "The relaxed crystal is itself among the listed phases, one from Alexandria.", "The magnetic order is undecided, since the lowest states are too close to rank with confidence. DFT often gives a metal weak moments that the real one lacks, so this one's may not be real."]}, "run_times": {"relaxation_and_ground_state": ["The learned potential PET-MAD, first guess at the structure, which DFT may not use (6 atoms): 12 s on 4 vCPUs (AMD EPYC).", "r²SCAN single point, 13 runs: from 6 s (6 atoms, 128 k-points, spin-polarised) to 3.2 min (12 atoms, 850 k-points, spin-polarised) on 4 vCPUs, summing to 6.7 min.", "r²SCAN single point (12 atoms, 288 k-points, spin-polarised, light settings): 12 s on 16 vCPUs (AMD EPYC).", "r²SCAN single point (12 atoms, 288 k-points, spin-polarised, light settings): 4 s on one H100 GPU.", "r²SCAN relaxation (6 atoms, 637 k-points, spin-polarised, 5 steps): 8 s on 4 vCPUs (Intel Xeon 6975P-C).", "r²SCAN relaxation, 4 runs (spin-polarised): from 15 s (6 atoms, 637 k-points, 6 steps) to 47 s (12 atoms, 850 k-points, 5 steps) on 16 vCPUs (AMD EPYC), summing to 92 s.", "r²SCAN single point (12 atoms, 294 k-points, spin-polarised, light settings): 19 s on 16 vCPUs (AMD EPYC).", "r²SCAN single point with band energies (6 atoms, 1,700 k-points, bands at 228 k-points, spin-polarised): 17 s on 4 vCPUs (AMD EPYC 9R45).", "Together these used 62 vCPU-minutes and 4 s of an H100."]}}